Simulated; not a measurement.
{"formula": "Li2PuI6", "space_group": "P-31m", "property": "relaxed structure and formation energy", "method": {"name": "r²SCAN+rVV10", "program": "dft", "known_error": "On compounds of Pa to Cm in our tests, with or without rVV10, it missed over 50 measured formation enthalpies by 0.07 to 0.08 eV per atom and 147 volumes by 2.2% on average. Its competing phases and elements may have used any of our builds."}, "notes": ["A learned potential took the relaxation's first steps, and DFT finished it. No distortion of lower symmetry was looked for, except any that an order of spins or orbitals brings, so the crystal may be unstable against one.", "The values with spin–orbit coupling rest on a further run, with no atom moved and the spins started along c. All the others leave it out. With Pa to Cm we haven't tested the coupling's effect on the formation energy against measurement, and it can differ much between functionals and between programs.", "In our tests the cohesive energies of Th to Cm missed by up to 1 eV per atom.", "The density takes Pu's mass number as 244.", "The formation energy is relative to bcc Li, distorted δ-Pu (not its usual form, antiferromagnetic in r²SCAN+rVV10, unlike the real metal) and solid I₂.", "A partly filled 5f shell has several states in r²SCAN, and a calculation can end in one that is up to 0.1 eV per atom above the lowest, with another gap and another ranking of the magnetic orders.", "The moments on plutonium are the spins alone, without the orbital moment, which opposes the spin and is usually as large or larger. The real moments on plutonium, and their order, may be quite different, or they may vanish.", "Plutonium has no stable isotope, so this crystal is radioactive.", "Its gap is called direct or indirect in the zone of the magnetic cell, which is twice as large as the crystal's primitive cell and folds its bands. r²SCAN puts the filled 5f levels of plutonium too high and the empty ones too low, so the real gap may be much wider than r²SCAN's, as it was by 1.5 to 2 eV in our tests of three dioxides.", "r²SCAN+rVV10 can choose the wrong magnetic order, or give one to a crystal that really has none."], "caution": "Some of these results are doubtful; see the notes after them.", "values": {"formation_energy_eV_per_atom": -1.235, "energy_above_hull_meV_per_atom": 4, "cohesive_energy_eV_per_atom": 2.98, "band_gap_eV": 0.6, "gap_is_direct": false, "least_direct_gap_eV": 0.69, "density_g_per_cm3": 5.27, "volume_Å3_per_atom": 35.7, "magnetic_order": "antiferromagnetic", "kind_of_order_is_decided_in_this_method": true, "net_moment_μB_per_formula_unit": 0.0, "formation_energy_with_spin_orbit_eV_per_atom": -1.236, "band_gap_with_spin_orbit_eV": 0.63, "dimensions_of_bonding": 2, "is_polar": false, "nearest_neighbours_Å": {"Li–I": 2.98, "Pu–I": 3.0}, "neighbours": {"Li": "6 I at 2.98 Å [LiI₆ octahedron]", "Pu": "6 I at 3.00 Å [PuI₆ octahedron]", "I": "2 Li at 2.98 Å and 1 Pu at 3.00 Å"}, "lowest_mixture_of_other_formulas": [{"formula": "LiI", "space_group": "Fm-3m", "share_of_atoms": 0.444, "formation_energy_eV_per_atom": -1.365, "structure_is_from": "the Materials Project"}, {"formula": "PuI3", "space_group": "Cmcm", "share_of_atoms": 0.444, "formation_energy_eV_per_atom": -1.423, "structure_is_from": "the Materials Project"}, {"formula": "I2", "share_of_atoms": 0.111}], "energy_above_that_mixture_meV_per_atom": 4}, "structure": {"cell": {"a": 7.348, "c": 6.873}, "sites": [["Li", "2c", "1/3", "2/3", 0], ["Pu", "1a", 0, 0, 0], ["I", "6k", 0.3347, 0, 0.2491]], "relaxed_in": "r²SCAN+rVV10", "before_relaxation": {"source": "a calculated one, made by putting other elements into a structure from the Materials Project or the Crystallography Open Database and relaxing it with the learned potential PET-OMat", "space_group": "P-31m", "cell": {"a": 7.464, "c": 7.296}, "sites": [["Li", "2c", "1/3", "2/3", 0], ["Pu", "1a", 0, 0, 0], ["I", "6k", 0.3321, 0, 0.2332]]}}, "notes_on_the_results": {"notes": ["The hull is built from a list of measured and predicted phases of these elements, in the same method. Most of those were relaxed by a learned potential and then loosely by DFT, which in a few left the potential's cell as it was. Where a further search of such a phase's structure and magnetic order ended lower and lowers the hull, that result counts.", "Through its 6 I, Li shares edges with 3 Li and 3 Pu. Through its 6 I, Pu shares edges with 6 Li.", "The strongest bonds, judged by their lengths, form layers, and the shortest contact between those is I–I at 4.22 Å.", "Another structure of this formula, one built by analogy with a form of Li₂UI₆, in space group P-31c, lies 1 meV per atom above the crystal, which counts as a tie, and has nearly the same volume.", "In its magnetic order, a distortion strains the crystal by up to 1.0% and shifts atoms by up to 0.03 Å, which is averaged out in the structure that is given.", "Spin–orbit coupling changes the gap by at most a third, and on average narrows the direct gaps by under a third of the least one, so the bands are taken not to be inverted by it."]}, "run_times": {"relaxation_and_ground_state": ["r²SCAN+rVV10 single point, 2 runs (9 atoms, spin-polarised): 39 s (4×4×4 k-mesh, light settings) and 64 s (3×3×3 k-mesh) on 4 vCPUs (AMD EPYC).", "r²SCAN+rVV10 single point, 5 runs (spin-polarised): from 25 s to 71 s (both of those: 18 atoms, 32 k-points, light settings) on 16 vCPUs (AMD EPYC), summing to 4.2 min.", "r²SCAN+rVV10 relaxation, 6 runs (spin-polarised): from 39 s (9 atoms, 80 k-points, 2 steps) to 7.0 min (18 atoms, 32 k-points, 8 steps) on 16 vCPUs (AMD EPYC), summing to 16 min.", "r²SCAN+rVV10 single point with band energies, 3 runs (18 atoms, spin-polarised): from 87 s (24 k-points, bands at 12 k-points) to 2.5 min (75 k-points, bands at 85 k-points) on 16 vCPUs (AMD EPYC), summing to 5.8 min.", "r²SCAN+rVV10+SOC single point with band energies, 2 runs (18 atoms, 24 k-points): 8.3 min (bands at 12 k-points) and 46 min (with a search for the band edges over many further k-points) on 16 vCPUs (AMD EPYC).", "Together these used 22 vCPU-hours."]}}